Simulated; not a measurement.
{"formula": "LaPdSn5", "space_group": "P4/mmm", "property": "electric field gradients and quadrupole couplings", "method": {"name": "r²SCAN", "program": "our DFT code", "known_error": "In our tests on 74 crystals, 83 quadrupole couplings of various elements lay typically 10% from the measured ones, and within 25% four times in five, though small ones can be far off."}, "notes": ["The gradients are for atoms at rest. Vzz is the tensor's principal value of largest size. A coupling is the size of eQVzz/h, for the isotope's tabulated quadrupole moment Q (Stone, IAEA, INDC(NDS)-0833, 2021). A site's number counts its element's sites in the structure's order.", "Spin–orbit coupling is left out, which can move the gradients at and beside Sn. In our tests it moved some heavy elements' by next to nothing, and Bi's in Bi₂Se₃ by over half.", "The gradient at Pd is what is left of large parts that cancel. In our repeats of gradients over 0.3 × 10²¹ V/m² that passed our other checks, our DFT code's and VASP's sizes differed by over a quarter at 3 of 36 sites of Pd and 12 of 55 of Pt.", "The remaining notes are on the crystal's structure and ground state.", "r²SCAN puts grey tin, the reference for Sn, about 0.1 eV per atom too far below white tin, the metal (against the real difference in Mehl et al., arXiv:2010.07168). So a metal's formation energy can be about 0.1 eV too high for each Sn atom, as our fit to measured intermetallics also finds, with a wide scatter. That changes its energy above the hull only where elemental Sn is a competing phase."], "caution": "Some of these results are doubtful; see the notes after them.", "values": {"sites": {"La": {"Vzz_1e21_V_per_m2": 3.34, "asymmetry": 0.0, "Vzz_axis": "along c", "isotope": "139La", "quadrupole_coupling_size_MHz": 16.6, "highest_NQR_line_MHz": 3.57}, "Pd": {"Vzz_1e21_V_per_m2": 0.19, "asymmetry": 0.0, "isotope": "105Pd", "quadrupole_coupling_size_MHz": 3.03, "highest_NQR_line_MHz": 0.909}, "Sn1": {"Vzz_1e21_V_per_m2": 22.9, "asymmetry": 0.0}, "Sn2": {"Vzz_1e21_V_per_m2": 12.3, "asymmetry": 0.02}}}, "structure": {"cell": {"a": 4.777, "c": 7.888}, "sites": [["La", "1a", 0, 0, 0], ["Pd", "1b", 0, 0, 0.5], ["Sn", "1c", 0.5, 0.5, 0], ["Sn", "4i", 0, 0.5, 0.3057]], "relaxed_in": "r²SCAN", "starting_structure": "a calculated one from the Alexandria database"}, "ground_state": {"method": "r²SCAN", "program": "our DFT code", "energy_above_hull_meV_per_atom": 115, "magnetic_order": "none"}, "notes_on_the_results": {"notes": ["At Pd, Sn1 and Sn2, a coarser mesh of k-points may change the gradient by up to a quarter, or by 0.04 × 10²¹ V/m² where it is small."]}, "run_times": {"this_property": ["Our DFT code, r²SCAN single point with electric field gradients (7 atoms, 2,268 k-points): 12 s on 16 vCPUs (AMD EPYC).", "Our DFT code, r²SCAN single point with electric field gradients (7 atoms, 1,024 k-points): 26 s on 4 vCPUs (AMD EPYC).", "Together these used 4.9 vCPU-minutes."]}}